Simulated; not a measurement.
{"formula": "KBaTaS4", "space_group": "P2_1/m", "property": "electric field gradients and quadrupole couplings", "method": {"name": "r²SCAN+rVV10", "program": "dft", "known_error": "In our tests on 74 crystals, 83 quadrupole couplings of various elements lay typically 10% from the measured ones, and within 25% four times in five, though small ones can be far off."}, "notes": ["The gradients are for atoms at rest. Vzz is the tensor's principal value of largest size. A coupling is the size of eQVzz/h, for the isotope's tabulated quadrupole moment Q (Stone, IAEA, INDC(NDS)-0833, 2021). A site's number counts its element's sites in the structure's order.", "Spin–orbit coupling is left out, which can move the gradients at and beside Ta. In our tests it moved some heavy elements' by next to nothing, and Bi's in Bi₂Se₃ by over half.", "The remaining notes are on the crystal's structure and ground state.", "The gap in r²SCAN+rVV10 is typically 20 to 30% too narrow, by our tests."], "caution": "Some of these results are doubtful; see the notes after them.", "structure": {"cell": {"a": 7.168, "b": 6.889, "c": 8.779, "beta": 107.77}, "sites": [["K", "2e", 0.2077, 0.25, 0.4278], ["Ba", "2e", 0.2717, 0.25, 0.9485], ["Ta", "2e", 0.7057, 0.25, 0.7909], ["S", "2e", 0.8785, 0.25, 0.0563], ["S", "2e", 0.9086, 0.25, 0.637], ["S", "4f", 0.4993, 0.0081, 0.2581]], "relaxed_in": "r²SCAN+rVV10", "starting_structure": "a calculated one from the Alexandria database"}, "values": {"sites": {"K": {"Vzz_1e21_V_per_m2": 0.53, "asymmetry": 0.47, "Vzz_axis": "towards a neighbouring S", "isotope": "39K", "quadrupole_coupling_size_MHz": 0.779, "highest_NQR_line_MHz": 0.404}, "Ba": {"Vzz_1e21_V_per_m2": -5.83, "asymmetry": 0.85, "isotope": "137Ba", "quadrupole_coupling_size_MHz": 33.3, "highest_NQR_line_MHz": 18.5}, "Ta": {"Vzz_1e21_V_per_m2": -10.4, "asymmetry": 0.28, "isotope": "181Ta", "quadrupole_coupling_size_MHz": 800, "highest_NQR_line_MHz": 170}, "S1": {"Vzz_1e21_V_per_m2": -1.13, "asymmetry": 0.49, "isotope": "33S", "quadrupole_coupling_size_MHz": 1.89, "highest_NQR_line_MHz": 0.983}, "S2": {"Vzz_1e21_V_per_m2": -1.07, "asymmetry": 0.19, "isotope": "33S", "quadrupole_coupling_size_MHz": 1.8, "highest_NQR_line_MHz": 0.905}, "S3": {"Vzz_1e21_V_per_m2": -1.63, "asymmetry": 0.31, "isotope": "33S", "quadrupole_coupling_size_MHz": 2.73, "highest_NQR_line_MHz": 1.39}}}, "ground_state": {"method": "r²SCAN+rVV10", "program": "dft", "energy_above_hull_meV_per_atom": 16, "magnetic_order": "none"}, "notes_on_the_results": {"notes": ["Where the asymmetry is near 1, Vzz's sign and axis say little.", "The remaining notes are on the crystal's structure and ground state.", "The crystal lies 16 meV per atom above another structure of this formula, one built by analogy with a form of RbBaTaS₄, in space group Pnma."]}, "run_times": {"this_property": ["r²SCAN+rVV10 single point with electric field gradients (14 atoms, 96 k-points): 7 s on 16 vCPUs (AMD EPYC)."]}}